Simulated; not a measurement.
{"formula": "Ba2PbPuS5", "space_group": "Cmc2_1", "property": "Bader charges", "method": {"name": "r²SCAN+rVV10, with Bader's analysis of the density", "program": "our DFT code", "known_error": "In our tests on over 100 crystals, our DFT code's and VASP's mean charges of an element differed by 0.01 e in the median, and by about 0.3 e at most, in perchlorates, where our DFT code's match a calculation with all the electrons."}, "notes": ["Sites are numbered by element in the order of the structure's list, and are given only where an element's atoms differ by 0.05 e or more.", "A Bader charge is not an oxidation state: in a salt it's usually smaller, and in an alloy it also counts how the atoms share the space.", "Our own script averages the atoms' charges, and gives any maximum of the density on a bond between two like atoms of a non-metal or metalloid to those atoms.", "Electrons between the atoms, as in an electride, count as an atom's unless the density has a maximum there.", "The values leave out spin–orbit coupling.", "The remaining notes are on the crystal's structure and ground state.", "A partly filled 5f shell has several states in r²SCAN, and a calculation can end in one that is up to 0.1 eV per atom above the lowest, with another gap and another ranking of the magnetic orders.", "r²SCAN puts the filled 5f levels of plutonium too high and the empty ones too low, which can close a gap.", "r²SCAN+rVV10 can give a metal moments that are too large, or that the real one lacks, and can choose the wrong order."], "caution": "The crystal's structure or ground state is in some doubt; see the notes after the results.", "structure": {"cell": {"a": 4.263, "b": 17.851, "c": 13.177}, "sites": [["Ba", "4a", 0, 0.1056, 0], ["Ba", "4a", 0, 0.1379, 0.3837], ["Pb", "4a", 0, 0.4726, 0.227], ["Pu", "4a", 0, 0.2123, 0.6703], ["S", "4a", 0, 0.0692, 0.611], ["S", "4a", 0, 0.2779, 0.0363], ["S", "4a", 0, 0.3142, 0.3041], ["S", "4a", 0, 0.3624, 0.6883], ["S", "4a", 0, 0.4901, 0.9261]], "relaxed_in": "r²SCAN+rVV10", "starting_structure": "a calculated one from the Alexandria database"}, "values": {"mean_charges_e": {"Ba": 1.49, "Pb": 0.98, "Pu": 1.9, "S": -1.17}, "charges_of_unlike_sites_e": {"S1": -0.97, "S2": -1.23, "S3": -1.23, "S4": -1.26, "S5": -1.18}, "mean_basin_volumes_Å3": {"Ba": 26.9, "Pb": 25.4, "Pu": 19.9, "S": 30.3}}, "ground_state": {"method": "r²SCAN+rVV10", "program": "our DFT code", "energy_above_hull_meV_per_atom": 69, "magnetic_order": "antiferromagnetic"}, "notes_on_the_results": {"notes": ["The remaining notes are on the crystal's structure and ground state.", "The crystal's relaxation moved far from the starting structure.", "The ground state's moments on plutonium are the spins alone, without the orbital moments that spin–orbit coupling brings. The real moments on plutonium, and their order, may be quite different, or they may vanish.", "The ground state's bands, in r²SCAN+rVV10, touch or overlap only slightly, and that functional can close a real gap.", "Spin–orbit coupling takes the ground state's density of states at the Fermi level from 0.19 to 0.27 per eV per atom."]}, "run_times": {"this_property": ["Our DFT code, r²SCAN+rVV10 single point with Bader charges (36 atoms, 96 k-points, spin-polarised): 5.0 min on 16 vCPUs (Intel Xeon)."]}}